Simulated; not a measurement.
{"formula": "HgIn2Te4", "space_group": "I-4", "property": "band gap", "method": {"name": "HSE06, without phonons or spin–orbit coupling, but for the values that name the coupling", "program": "dft", "known_error": "In our tests on 150 semiconductors to which it gave 1 to 4 eV, HSE06 missed the measured gap by 0.3 eV on average, and was up to about 1 eV too narrow in ionic ones."}, "notes": ["The change that spin–orbit coupling makes to the gap is from HSE06 made self-consistent with it.", "In our tests on 16 gaps under 4 eV, HSE06 with the coupling was 0.2 eV narrower than measured on average, and it can be 1 eV narrower in an ionic crystal."], "values": {"band_gap_eV": 1.3, "gap_type": "direct", "valence_top_at": "Γ", "conduction_bottom_at": "Γ", "least_direct_gap_eV": 1.3, "band_gap_with_spin_orbit_eV": 0.99, "least_direct_gap_with_spin_orbit_eV": 0.99}, "measured": ["Measured: band gap 0.86 eV (defect chalcopyrite (uncertain), 298 K).", "Measured: band gap 0.86 eV (defect chalcopyrite, 298 K, structure assignment uncertain).", "Measured: band gap 0.86 eV."], "structure": {"cell": {"a": 6.284, "c": 12.457}, "sites": [["Hg", "2a", 0, 0, 0], ["In", "2b", 0, 0, 0.5], ["In", "2c", 0, 0.5, 0.25], ["Te", "8g", 0.2221, 0.2732, 0.6383]], "relaxed_in": "r²SCAN+rVV10", "starting_structure": "a measured one from the Crystallography Open Database"}, "ground_state": {"method": "r²SCAN+rVV10", "program": "dft", "energy_above_hull_meV_per_atom": 0, "band_gap_eV": 0.96, "band_gap_with_spin_orbit_eV": 0.7, "magnetic_order": "none"}, "run_times": {"this_property": ["HSE06 single point with band energies (7 atoms, 75 k-points, bands at 2 k-points): 32 s on 16 vCPUs (AMD EPYC).", "HSE06 single point (7 atoms, 16 k-points): 9 s on 16 vCPUs (AMD EPYC).", "HSE06+SOC single point (7 atoms, 16 k-points): 45 s on 16 vCPUs (AMD EPYC).", "Together these used 23 vCPU-minutes."]}}